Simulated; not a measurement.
{"formula": "Ca2P2O7·2H2O", "space_group": "P-1", "property": "Bader charges", "method": {"name": "r²SCAN, with Bader's analysis of the density", "program": "our DFT code", "known_error": "In our tests on over 100 crystals, our DFT code's and VASP's mean charges of an element differed by 0.01 e in the median, and by about 0.3 e at most, in perchlorates, where our DFT code's match a calculation with all the electrons."}, "notes": ["Sites are numbered by element in the order of the structure's list, and are given only where an element's atoms differ by 0.05 e or more.", "A Bader charge is not an oxidation state: in a salt it's usually smaller, and in an alloy it also counts how the atoms share the space.", "Our own script averages the atoms' charges, and gives any maximum of the density on a bond between two like atoms of a non-metal or metalloid to those atoms.", "The remaining notes are on the crystal's structure and ground state.", "The gap in r²SCAN is typically 20 to 30% too narrow, by our tests."], "values": {"mean_charges_e": {"Ca": 1.67, "H": 0.63, "P": 3.87, "O": -1.51}, "charges_of_unlike_sites_e": {"O1": -1.58, "O2": -1.27, "O3": -1.58, "O4": -1.28, "O5": -1.56, "O6": -1.61, "O7": -1.56, "O8": -1.57, "O9": -1.58}, "mean_basin_volumes_Å3": {"Ca": 12.1, "H": 1.8, "P": 2.8, "O": 16.3}}, "structure": {"cell": {"a": 6.679, "b": 7.322, "c": 8.213, "alpha": 85.09, "beta": 77.26, "gamma": 72.56}, "sites": [["Ca", "2i", 0.1905, 0.2523, 0.0057], ["Ca", "2i", 0.2384, 0.6404, 0.2565], ["H", "2i", 0.1646, 0.2729, 0.5224], ["H", "2i", 0.1919, 0.0893, 0.6356], ["H", "2i", 0.1735, 0.0533, 0.3544], ["H", "2i", 0.3995, 0.9863, 0.2432], ["P", "2i", 0.2406, 0.5078, 0.6864], ["P", "2i", 0.3334, 0.7879, 0.8534], ["O", "2i", 0.0222, 0.5118, 0.7992], ["O", "2i", 0.101, 0.1673, 0.5615], ["O", "2i", 0.1588, 0.7605, -0.0008], ["O", "2i", 0.2483, 0.9996, 0.2444], ["O", "2i", 0.248, 0.4783, 0.5061], ["O", "2i", 0.2762, 0.7165, 0.6919], ["O", "2i", 0.3221, 0.9975, 0.8152], ["O", "2i", 0.4108, 0.3627, 0.7637], ["O", "2i", 0.4427, 0.3306, 0.1296]], "relaxed_in": "r²SCAN", "starting_structure": "a measured one from the Crystallography Open Database"}, "ground_state": {"method": "r²SCAN", "program": "our DFT code", "energy_above_hull_meV_per_atom": 6, "magnetic_order": "none"}, "run_times": {"this_property": ["Our DFT code, r²SCAN single point with Bader charges (34 atoms, 120 k-points): 47 s on 16 vCPUs (AMD EPYC)."]}}